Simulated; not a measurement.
{"formula": "MgSbF6", "space_group": "R-3", "property": "relaxed structure and formation energy", "method": {"name": "r²SCAN", "program": "dft", "known_error": "On oxides and halides in our tests, it missed measured formation enthalpies by 0.07 eV per atom and volumes by 1% on average. Its competing phases and elements may have used any of our builds. Put on one zero, their energies agreed within 0.13 meV per atom in nine of ten, but about one magnetic run in fifty ended in another state."}, "notes": ["The values with spin–orbit coupling rest on a further run, with no atom moved and the spins started along c. All the others leave it out.", "The hull is built from a list of measured and predicted phases of these elements, in the same method. Most of those were relaxed by a learned potential and then loosely by DFT, which in a few left the potential's cell as it was.", "The formation energy is relative to hcp Mg, rhombohedral Sb and F₂ molecules.", "Our list of phases has no other structure of this formula, so none was compared.", "The relaxed crystal is itself among the listed phases, one from the Materials Project.", "Its gap is called direct or indirect in the zone of the magnetic cell, which is twice as large as the crystal's primitive cell and folds its bands.", "r²SCAN can choose the wrong magnetic order, or give one to a crystal that really has none."], "caution": "Some of these results are doubtful; see the notes after them.", "values": {"formation_energy_eV_per_atom": -2.86, "energy_above_hull_meV_per_atom": 132, "cohesive_energy_eV_per_atom": 4.05, "band_gap_eV": 0.36, "gap_is_direct": false, "least_direct_gap_eV": 0.76, "density_g_per_cm3": 3.89, "volume_Å3_per_atom": 13.86, "magnetic_order": "antiferromagnetic", "kind_of_order_is_decided_in_this_method": true, "net_moment_μB_per_formula_unit": 0.0, "formation_energy_with_spin_orbit_eV_per_atom": -2.853, "band_gap_with_spin_orbit_eV": 0.36, "dimensions_of_bonding": 3, "is_polar": false, "nearest_neighbours_Å": {"Mg–F": 1.99, "Sb–F": 2.04}, "neighbours": {"Mg": "6 F at 1.99 Å [MgF₆ octahedron]", "Sb": "6 F at 2.04 Å [SbF₆ octahedron]", "F": "1 Mg at 1.99 Å and 1 Sb at 2.04 Å"}, "shortest_distances_of_other_pairs_Å": {"Mg–Sb": 3.82}, "lowest_mixture_of_other_formulas": [{"formula": "Sb2F7", "space_group": "P2_1/m", "share_of_atoms": 0.375, "formation_energy_eV_per_atom": -2.489, "structure_is_from": "the Materials Project"}, {"formula": "MgF2", "space_group": "P4_2/mnm", "share_of_atoms": 0.312, "formation_energy_eV_per_atom": -3.835, "structure_is_from": "the Materials Project"}, {"formula": "MgSb2F12", "space_group": "P-1", "share_of_atoms": 0.312, "formation_energy_eV_per_atom": -2.753, "structure_is_by_analogy": true}], "energy_above_that_mixture_meV_per_atom": 132}, "structure": {"cell": {"a": 5.231, "c": 14.037}, "sites": [["Mg", "3a", 0, 0, 0], ["Sb", "3b", 0, 0, 0.5], ["F", "18f", 0.0051, 0.3812, 0.749]], "relaxed_in": "r²SCAN", "before_relaxation": {"source": "a calculated one from the Materials Project", "space_group": "R-3", "cell": {"a": 5.486, "c": 14.035}, "sites": [["Mg", "3a", 0, 0, 0], ["Sb", "3b", 0, 0, 0.5], ["F", "18f", 0.0022, 0.41, 0.7487]]}}, "notes_on_the_results": {"notes": ["DFT reaches this structure both by itself and after a learned potential has taken the relaxation's first steps. No distortion of lower symmetry was looked for, except any that an order of spins or orbitals brings, so the crystal may be unstable against one.", "Through its 6 F, Mg shares corners with 6 Sb. Through its 6 F, Sb shares corners with 6 Mg.", "In r²SCAN, a gap as narrow as this crystal's is often half the real one, or less.", "By the formula's charges, its Sb has a partly filled s shell, so in the real crystal those ions may split into two valences, and have no moments. In our tests the lowest forms of BaBiO₃, SrBiO₃ and BiO₂ had two Bi sites and no moments."]}, "run_times": {"relaxation_and_ground_state": ["The learned potential PET-MAD, first guess at the structure, which DFT may not use (8 atoms): 14 s on 4 vCPUs (AMD EPYC).", "r²SCAN single point, 6 runs (8 atoms): from 6 s (320 k-points, light settings) to 13 s (392 k-points, spin-polarised, light settings) on 4 vCPUs (AMD EPYC), summing to 57 s.", "r²SCAN single point, 5 runs (spin-polarised): from 6 s (16 atoms, 196 k-points, light settings) to 21 s (16 atoms, 400 k-points) on 16 vCPUs (AMD EPYC), summing to 63 s.", "r²SCAN relaxation, 2 runs (8 atoms, spin-polarised): 7 s (5×5×5 k-mesh, 7 steps) and 16 s (432 k-points, 9 steps) on 16 vCPUs (AMD EPYC).", "r²SCAN single point with band energies, 3 runs (16 atoms, spin-polarised): from 12 s (60 k-points, bands at 14 k-points) to 62 s (400 k-points, bands at 296 k-points) on 16 vCPUs (AMD EPYC), summing to 1.8 min.", "r²SCAN+SOC single point with band energies (16 atoms, 60 k-points, bands at 14 k-points): 24 s on 16 vCPUs (AMD EPYC).", "Together these used 63 vCPU-minutes."]}}